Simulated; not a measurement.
{"formula": "Tl2HfI4Br2", "space_group": "C2/m", "property": "orbital make-up of the electronic states", "method": {"name": "r²SCAN+rVV10, with Löwdin's projections of the states", "program": "our DFT code", "known_error": "In our tests on 61 crystals, our DFT code and VASP agreed within 0.05 eV on a centre and 1 point on a share nine times in ten, but another choice of orbitals often changes a share by 10 to 60% of itself, and typically moves a centre by 0.1 eV, or by 0.3 for an early metal's d and 0.7 for a metal's p."}, "notes": ["Our DFT code projects the states on free atoms' orbitals, made orthogonal by Löwdin's method, and our own script averages over energy, so counts and shares are approximate.", "A shell's centre is the mean energy of the middle 80% of its filled states, over all its element's atoms, and its marks are the means around their 10% and 90% points. Its count includes its share of the bonds, so a formally empty shell has one too.", "Energies are from the valence-band top, and states are counted down to −17 eV. A shell may have gaps between its marks, so its centre is a mean and needn't be a level. Weight in a distant band can pull a mark far out, and the centre too.", "The shares of the highest filled and the lowest empty state are means over any states that are degenerate with them. Those within 0.3 eV can differ, since a flatter band nearby can outweigh that state.", "The rest of the states lies in shells that aren't named, such as most elements' outer s, or in no orbital, as between the atoms. Most metals' empty p shells aren't projected on, so their neighbours' counts and shares take in part of that weight.", "These states are calculated without spin–orbit coupling, which would split Br 4p, Hf 5d, I 5p and Tl 6p.", "The remaining notes are on the crystal's structure and ground state.", "The gap of a halide in r²SCAN+rVV10 is typically 25 to 35% too narrow, by our tests.", "With spin–orbit coupling a gap in r²SCAN+rVV10 is usually too narrow, so it needn't be nearer the real one than the gap without."], "structure": {"cell": {"a": 13.029, "b": 7.99, "c": 8.038, "beta": 128.49}, "sites": [["Tl", "4i", 0.2472, 0, 0.7599], ["Hf", "2a", 0, 0, 0], ["I", "8j", 0.0404, 0.2504, 0.2874], ["Br", "4i", 0.2471, 0, 0.1814]], "relaxed_in": "r²SCAN+rVV10", "starting_structure": "a calculated one from the Alexandria database"}, "values": {"filled_shells": {"Tl 6s": {"electrons_per_atom": 2.0, "centre_eV": -4.08, "lower_mark_eV": -4.8, "upper_mark_eV": -1.1}, "Tl 6p": {"electrons_per_atom": 0.8, "centre_eV": null, "lower_mark_eV": null, "upper_mark_eV": -0.8}, "Hf 5d": {"electrons_per_atom": 2.6, "centre_eV": null, "lower_mark_eV": null, "upper_mark_eV": -1.4}, "I 5p": {"electrons_per_atom": 5.2, "centre_eV": -1.47, "lower_mark_eV": -3.2, "upper_mark_eV": -0.4}, "Br 4p": {"electrons_per_atom": 5.3, "centre_eV": -2.11, "lower_mark_eV": -3.6, "upper_mark_eV": -0.6}}, "shares_within_0.3_eV_of_the_valence_band_top_percent": {"I 5p": 83, "Br 4p": 13, "Tl 6s": 2, "Tl 6p": 1, "the rest": 1}, "shares_within_0.3_eV_of_the_conduction_band_bottom_percent": {"Hf 5d": 76, "Tl 6p": 12, "I 5p": 9, "the rest": 3}, "shares_of_the_highest_filled_state_percent": {"I 5p": 99, "Br 4p": 1}, "shares_of_the_lowest_empty_state_percent": {"Hf 5d": 81, "Tl 6p": 11, "I 5p": 5, "the rest": 4}}, "ground_state": {"method": "r²SCAN+rVV10", "program": "our DFT code", "energy_above_hull_meV_per_atom": 13, "magnetic_order": "none"}, "notes_on_the_results": {"notes": ["Part of Tl 6p lies far down, among the s bands, which pull its lower mark down to −12.4 eV, and can pull its centre too, which comes out at −3.74 eV, so neither is given as a value.", "Part of Hf 5d lies far down, among the s bands, which pull its lower mark down to −10.1 eV, and can pull its centre too, which comes out at −2.97 eV, so neither is given as a value."]}, "run_times": {"this_property": ["Our DFT code, r²SCAN+rVV10 single point with density of states (9 atoms, 5×5×5 k-mesh, 10×10×10 k-mesh for the density of states): 23 s on 16 vCPUs (AMD EPYC)."]}}